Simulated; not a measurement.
{"formula": "C22H18O6", "space_group": "C2", "property": "electric field gradients and quadrupole couplings", "method": {"name": "r²SCAN+rVV10", "program": "dft", "known_error": "In our tests on 74 crystals, 83 quadrupole couplings of various elements lay typically 10% from the measured ones, and within 25% four times in five, though small ones can be far off."}, "notes": ["The gradients are for atoms at rest. Vzz is the tensor's principal value of largest size. A coupling is the size of eQVzz/h, for the isotope's tabulated quadrupole moment Q (Stone, IAEA, INDC(NDS)-0833, 2021). A site's number counts its element's sites in the structure's order.", "Our tests had no ²H. Where water or a CH₃, NH₃ or NH₄ group turns, a measured coupling is an average, and can be far smaller.", "The remaining notes are on the crystal's structure and ground state.", "In a crystal of molecules, the gap in r²SCAN+rVV10 was typically 35 to 45% narrower than by G₀W₀ in our tests."], "caution": "Some of these results are doubtful; see the notes after them.", "structure": {"cell": {"a": 21.832, "b": 3.67, "c": 12.538, "beta": 124.9}, "sites": [["C", "4c", 0.0084, 0, 0.0684], ["C", "4c", 0.024, 0.1999, 0.7799], ["C", "4c", 0.0446, 0.1609, 0.9091], ["C", "4c", 0.0527, 0.1484, 0.3325], ["C", "4c", 0.072, 0.0019, 0.4458], ["C", "4c", 0.078, 0.3197, 0.7615], ["C", "4c", 0.1165, 0.2601, 0.0134], ["C", "4c", 0.149, 0.9741, 0.5604], ["C", "4c", 0.1498, 0.406, 0.8663], ["C", "4c", 0.1689, 0.3816, 0.9926], ["C", "4c", 0.2252, 0.6191, 0.3453], ["H", "4c", 0.0306, 0.8829, 0.457], ["H", "4c", 0.0631, 0.3588, 0.6637], ["H", "4c", 0.0964, 0.2475, 0.3236], ["H", "4c", 0.1315, 0.2338, 0.1114], ["H", "4c", 0.1895, 0.5012, 0.847], ["H", "4c", 0.1932, 0.7599, 0.3741], ["H", "4c", 0.2243, 0.4565, 0.0749], ["H", "4c", 0.2069, 0.337, 0.3207], ["H", "4c", 0.2195, 0.7527, 0.2623], ["O", "4c", 0.064, 0.8292, 0.1514], ["O", "4c", 0.167, 0.8221, 0.6608], ["O", "4c", 0.1986, 0.1338, 0.544]], "relaxed_in": "r²SCAN+rVV10", "starting_structure": "a measured one from the Crystallography Open Database"}, "values": {"sites": {"C1": {"Vzz_1e21_V_per_m2": 4.73, "asymmetry": 0.16}, "C2": {"Vzz_1e21_V_per_m2": 2.87, "asymmetry": 0.28}, "C3": {"Vzz_1e21_V_per_m2": 1.96, "asymmetry": 0.62}, "C4": {"Vzz_1e21_V_per_m2": 4.02, "asymmetry": 0.31}, "C5": {"Vzz_1e21_V_per_m2": 1.69, "asymmetry": 0.9}, "C6": {"Vzz_1e21_V_per_m2": 2.99, "asymmetry": 0.18}, "C7": {"Vzz_1e21_V_per_m2": 3.56, "asymmetry": 0.16}, "C8": {"Vzz_1e21_V_per_m2": -3.42, "asymmetry": 0.85}, "C9": {"Vzz_1e21_V_per_m2": 3.85, "asymmetry": 0.03}, "C10": {"Vzz_1e21_V_per_m2": 3.06, "asymmetry": 0.06}, "C11": {"Vzz_1e21_V_per_m2": 4.83, "asymmetry": 0.09}, "H1": {"Vzz_1e21_V_per_m2": 2.93, "asymmetry": 0.07, "isotope": "2H", "quadrupole_coupling_size_MHz": 0.203, "highest_NQR_line_MHz": 0.156}, "H2": {"Vzz_1e21_V_per_m2": 2.88, "asymmetry": 0.05, "isotope": "2H", "quadrupole_coupling_size_MHz": 0.199, "highest_NQR_line_MHz": 0.152}, "H3": {"Vzz_1e21_V_per_m2": 2.84, "asymmetry": 0.05, "isotope": "2H", "quadrupole_coupling_size_MHz": 0.196, "highest_NQR_line_MHz": 0.149}, "H4": {"Vzz_1e21_V_per_m2": 2.91, "asymmetry": 0.07, "isotope": "2H", "quadrupole_coupling_size_MHz": 0.201, "highest_NQR_line_MHz": 0.154}, "H5": {"Vzz_1e21_V_per_m2": 2.85, "asymmetry": 0.04, "isotope": "2H", "quadrupole_coupling_size_MHz": 0.197, "highest_NQR_line_MHz": 0.15}, "H6": {"Vzz_1e21_V_per_m2": 2.78, "asymmetry": 0.07, "isotope": "2H", "quadrupole_coupling_size_MHz": 0.192, "highest_NQR_line_MHz": 0.147}, "H7": {"Vzz_1e21_V_per_m2": 2.83, "asymmetry": 0.05, "isotope": "2H", "quadrupole_coupling_size_MHz": 0.196, "highest_NQR_line_MHz": 0.149}, "H8": {"Vzz_1e21_V_per_m2": 2.79, "asymmetry": 0.09, "isotope": "2H", "quadrupole_coupling_size_MHz": 0.193, "highest_NQR_line_MHz": 0.149}, "H9": {"Vzz_1e21_V_per_m2": 2.74, "asymmetry": 0.07, "isotope": "2H", "quadrupole_coupling_size_MHz": 0.189, "highest_NQR_line_MHz": 0.146}, "O1": {"Vzz_1e21_V_per_m2": -17.3, "asymmetry": 0.24, "Vzz_axis": "at 89° to its shortest bond (to C)", "isotope": "17O", "quadrupole_coupling_size_MHz": 10.7, "highest_NQR_line_MHz": 3.18}, "O2": {"Vzz_1e21_V_per_m2": -14.9, "asymmetry": 0.03, "Vzz_axis": "at 89° to its shortest bond (to C)", "isotope": "17O", "quadrupole_coupling_size_MHz": 9.24, "highest_NQR_line_MHz": 2.77}, "O3": {"Vzz_1e21_V_per_m2": 15.8, "asymmetry": 0.44, "Vzz_axis": "at 35° to its shortest bond (to C)", "isotope": "17O", "quadrupole_coupling_size_MHz": 9.8, "highest_NQR_line_MHz": 2.84}}}, "ground_state": {"method": "r²SCAN+rVV10", "program": "dft", "energy_above_hull_meV_per_atom": 242, "magnetic_order": "none"}, "notes_on_the_results": {"notes": ["By Löwdin's projections, O1's p orbital along the axis of Vzz holds 1.83 electrons, and the two across it 1.44 each on average; O2's p orbital along the axis of Vzz holds 1.82 electrons, and the two across it 1.48 each on average; O3's p orbital along the axis of Vzz holds 1.27 electrons, and the two across it 1.71 each on average. These counts move charge from anions to cations, so they compare only between sites with like neighbours, and to about 0.03 electron. In our tests such counts followed large changes of a gradient, but not always those of about 10%.", "Where the asymmetry is near 1, Vzz's sign and axis say little.", "The remaining notes are on the crystal's structure and ground state.", "Its volume ends 6% smaller than in the measured structure from which it began. The calculation leaves out thermal and zero-point expansion."]}, "run_times": {"this_property": ["r²SCAN+rVV10 single point with electric field gradients (46 atoms, 120 k-points): 22 s on 16 vCPUs (AMD EPYC).", "r²SCAN+rVV10 single point (46 atoms, 120 k-points): 36 s on 16 vCPUs (AMD EPYC).", "Together these used 15 vCPU-minutes."]}}